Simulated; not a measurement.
{"material": "amorphous Ge₃₂S₄₈Te₂₀", "nominal_atomic_percent": {"Ge": 32.0, "S": 48.0, "Te": 20.0}, "how_its_cells_were_made": "A learned potential (a NEP) cooled 6 melts of about 100 atoms (starting temperature 1200 K) at 0.7 K/ps, under 0.3 GPa, and another, PET-MAD, annealed them. VASP, in r²SCAN+rVV10 without spin, then relaxed each glass's atoms and volume at 0 K. The melts were cooled under a load, which was chosen to bring six trial glasses near their measured densities. So fast a quench leaves more disorder than a real glass has, and the composition may really crystallise or unmix.", "cell": "Number 1 of 6. One cell's values scatter about the glass's.", "atoms_in_the_cell": {"Ge": 32, "S": 48, "Te": 20}, "structure": {"method": "A learned potential's quench, last relaxed in r²SCAN+rVV10 by our DFT code.", "cubic_cell_side_angstrom": 14.393, "positions_angstrom": {"Ge": [[6.25, 8.48, 10.37], [12.86, 3.03, 11.94], [0.2, 5.78, 10.81], [12.94, 13.86, 12.25], [12.37, 7.17, 8.2], [5.88, 12.9, 4.75], [2.45, 12.09, 7.79], [3.24, 1.17, 7.95], [6.03, 1.56, 12.6], [13.27, 3.29, 4.47], [11.02, 10.6, 7.09], [7.86, 0.33, 1.33], [11.11, 1.1, 6.34], [4.79, 9.63, 7.58], [12.84, 7.3, 11.58], [10.62, 4.72, 6.13], [7.31, 13.1, 14.01], [12.88, 3.7, 1.12], [6.09, 2.76, 9.2], [12.48, 13.48, 8.88], [1.67, 4.57, 2.01], [2.76, 10.12, 0.74], [9.37, 12.13, 5.77], [4.15, 11.62, 3.19], [10.64, 5.36, 13.33], [1.26, 13.94, 10.24], [7.89, 7.56, 13.19], [10.5, 12.86, 0.19], [1.24, 8.33, 13.06], [7.85, 10.79, 8.39], [8.67, 9.98, 0.12], [7.33, 5.85, 7.95]], "S": [[12.89, 11.9, 7.34], [10.43, 10.81, 1.13], [7.98, 3.83, 8.66], [4.37, 9.57, 2.19], [6.89, 9.36, 6.91], [12.09, 5.18, 4.5], [14.07, 2.97, 13.78], [7.98, 12.81, 7.45], [2.27, 13.97, 6.65], [4.29, 8.26, 9.29], [6.78, 10.69, 10.33], [9.15, 9.25, 12.46], [0.75, 14.19, 12.38], [10.07, 0.06, 1.68], [5.8, 7.83, 12.46], [3.03, 9.66, 12.95], [10.72, 4.15, 0.81], [13.21, 1.86, 6.17], [6.95, 1.26, 10.59], [9.21, 12.94, 12.77], [5.46, 13.81, 13.02], [1.81, 6.24, 12.32], [1.34, 11.78, 9.7], [11.89, 7.16, 13.61], [12.24, 12.33, 10.78], [7.93, 7.26, 9.62], [9.67, 2.71, 5.78], [3.3, 0.39, 10.06], [10.77, 0.47, 8.46], [12.88, 2.08, 2.66], [12.7, 12.98, 14.27], [11.34, 7.86, 10.06], [8.5, 5.51, 12.72], [11.62, 5.01, 8.08], [0.06, 3.55, 10.45], [14.0, 5.52, 1.69], [9.92, 10.27, 8.98], [11.2, 4.4, 11.43], [14.14, 0.58, 8.98], [8.05, 8.01, 0.98], [4.6, 11.78, 8.08], [5.42, 1.45, 7.44], [3.56, 9.16, 5.78], [12.02, 8.62, 6.46], [11.64, 1.19, 11.79], [6.73, 11.07, 0.26], [14.07, 9.17, 11.73], [10.57, 13.84, 4.93]], "Te": [[3.93, 3.08, 12.67], [2.66, 12.72, 1.15], [6.11, 0.71, 3.16], [1.92, 3.29, 7.6], [3.35, 6.35, 1.21], [0.56, 6.91, 8.48], [5.81, 3.86, 5.15], [4.91, 5.68, 7.03], [2.46, 1.61, 4.04], [4.45, 4.43, 10.29], [5.52, 4.66, 0.98], [1.55, 11.82, 3.7], [8.84, 6.56, 5.92], [7.92, 11.45, 3.75], [6.91, 5.51, 3.23], [2.23, 2.1, 1.29], [1.46, 4.12, 4.67], [0.58, 8.81, 1.16], [7.9, 2.41, 14.18], [1.42, 10.14, 6.36]]}}, "density": {"method": "The volume that VASP's r²SCAN+rVV10 gave after the learned potential's quench.", "known_error": "It was about 4% under the measured density in 32 chalcogenide glasses and films.", "g_per_cm3": 3.57}, "thermal_conductivity": {"method": "Calculated by the harmonic theory of Allen and Feldman, in r²SCAN+rVV10 without spin, by our plane-wave PAW DFT code. That relaxed the cell's atoms again at its volume, to 0.003 eV/Å, and found its force constants by perturbation theory, at 300 eV and Γ. They were interpolated to 4×4×4 wavevectors, with the long-ranged forces of the Born charges. A mode's diffusivity sums its couplings to the others by the heat flux, and we gave that sum's delta function a Gaussian's standard deviation of 0.52 meV, which is four spacings of the lower half of the modes. The modes have Bose–Einstein statistics, and the structure is frozen at every temperature. Anharmonicity, the long free paths of sound waves, any electrons' heat and a film's interfaces are left out.", "known_error": "It usually reads low, and it failed its check on changes. For about 35 chalcogenide glasses and films at room temperature, it gave a median of about 0.75 of the measured value, and 0.6 to 1.15 for eight in ten. Most bulk selenides read about 0.7, as did Ge₂Sb₂Te₅, the best-measured film, while one laboratory's films and two Te-rich glasses mostly read high. It followed the changes among bulk Ge–Ga–Se glasses, but among like tellurides it did worse than assuming none. Other temperatures are unchecked, and many such glasses soften or crystallise below 600 K.", "at_300_k_w_per_m_k": 0.166, "along_x_y_and_z_at_300_k_w_per_m_k": [0.146, 0.182, 0.172], "by_temperature_w_per_m_k": {"100 K": 0.136, "150 K": 0.151, "200 K": 0.159, "250 K": 0.164, "300 K": 0.166, "400 K": 0.17, "500 K": 0.171, "600 K": 0.172}}, "dielectric_response": {"method": "Perturbation theory in r²SCAN+rVV10 by our DFT code, on one shifted k-point, with the ions' part from the harmonic modes at Γ. One soft mode can dominate that part in a cell.", "known_error": "These weren't checked against measurements, and defect levels in a quenched cell's gap can inflate them. In 99 chalcogenide cells the electronic constant was a median 6% above that of a method in VASP, and the static one 9%. In this cell, the program warned that the k-points may be too few for this response.", "electronic_dielectric_constant": 6.57, "static_dielectric_constant": 9.73, "mean_born_charges_e": {"Ge": 2.44, "S": -1.48, "Te": -0.35}}, "run_times": ["r²SCAN+rVV10 relaxation, perturbation theory with a field and Allen–Feldman sums in our DFT code (100 atoms): 727 s on 16 vCPUs (AMD EPYC)."]}